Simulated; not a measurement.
{"formula": "Mg6Pt2Au", "space_group": "Immm", "property": "plasma frequency and Fermi velocity", "method": {"name": "r²SCAN", "program": "The DFT code and BoltzTraP2 26.3.1", "known_error": "In our tests on 28 metals, its plasma frequencies missed the measured ones by 13% in the median and were mostly too high, most of all in the magnets Fe and FeSn, at 1.7 and 2.6 times the measured."}, "notes": ["BoltzTraP2 interpolated the bands from 1178 irreducible k-points. The sums over the Fermi surface are at 300 K, without spin–orbit coupling. The plasma frequency is Drude's, unscreened. All electrons are taken to have one mean free path λ, which isn't calculated. Correlations that make electrons heavier are left out."], "values": {"plasma_frequency_eV": 6.15, "rms_fermi_velocity_1e5_m_per_s": 10.0, "resistivity_times_mean_free_path_1e-16_ohm_m2": 13.9, "lowest_plasma_frequency_eV": 6.09, "highest_plasma_frequency_eV": 6.25, "resistivity_times_mean_free_path_along_best_axis_1e-16_ohm_m2": 13.3, "resistivity_times_mean_free_path_along_worst_axis_1e-16_ohm_m2": 14.3}, "structure": {"cell": {"a": 4.444, "b": 6.292, "c": 13.328}, "sites": [["Mg", "4g", 0, 0.2401, 0], ["Mg", "8l", 0, 0.2553, 0.3294], ["Pt", "4i", 0, 0, 0.1667], ["Au", "2c", 0.5, 0.5, 0]], "relaxed_in": "r²SCAN", "starting_structure": "a calculated one from the Alexandria database"}, "ground_state": {"method": "r²SCAN", "program": "dft", "energy_above_hull_meV_per_atom": 75, "magnetic_order": "none"}, "notes_on_the_results": {"notes": ["The plasma frequency is 6.25 eV along a, 6.10 along c and 6.09 along b, with a root mean square of 6.15. On their own k-mesh, these sums have 0.30 states per eV and atom at the Fermi level.", "The resistivity times λ is 13.3 × 10⁻¹⁶ Ω m² along a, 14.2 along c and 14.3 along b, with a harmonic mean of 13.9."]}, "run_times": {"this_property": ["r²SCAN single point with band energies (9 atoms, 243 k-points, bands at 77 k-points): 25 s on 4 vCPUs (Intel Xeon).", "r²SCAN single point with band energies, 6 runs (9 atoms, 243 k-points): from 4 s (bands at 192 k-points) to 19 s (bands at 320 k-points) on 16 vCPUs, summing to 76 s.", "BoltzTraP2, band interpolation and Boltzmann transport, 4 runs (9 atoms, 6 bands): from 7 s (77 irreducible k-points) to 13 s (1,178 irreducible k-points) on 4 vCPUs (AMD EPYC), summing to 41 s.", "Together these used 25 vCPU-minutes."]}}